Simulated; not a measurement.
{"material": "C2/m TaSb₂(001) on P6₃mc MoN(10-10)", "family": "joints between two conductors", "design": {"substrate": "MoN", "film": "TaSb2", "fit": 1}, "method": "One abrupt interface between two stoichiometric slabs in vacuum, at 0 K, with the film strained to the substrate. Indices are on the axes of each space group's standard setting. Each crystal was relaxed beforehand in r²SCAN+rVV10 in VASP. The learned potential PET-MAD ranked its faces and endings, and with D3 chose the arrangement, and but for magnetic metals and some other magnets set the film's thinning and inner displacements and each slab's far face, which DFT holds as they are. r²SCAN+rVV10 in our DFT code (PAW, 480 eV, dipole correction) relaxed up to 6 Å on each side of the interface, and the same atoms of each slab alone, for up to three pairs of endings. The values are those of the pair with the highest work of separation less the cost of its two cuts, which is the potential's less what the bare slabs gain in DFT.", "check_against_measurements": {"summary": "The works were compared with published values for 30 pairs. The 6 pairs of solid elements, whose values rest on estimated surface energies, were 0.27 J/m² off (root mean square), but the 24 of a metal on a carbide, nitride or boride, mostly measured as liquid drops and then raised by 28% (the median by which the solid metals' calculated surface energies exceed their liquids' measured surface tensions), were 1.3 J/m² too high on average, and their differences hardly beat predicting none (1.15 against 1.26 J/m²). The work functions of 41 faces, nearly all of elements, were 0.31 eV off, and 0.11 eV too low on average. Works between other compounds, and the distance, are unchecked. About a fifth of the library was added after this comparison: most of its magnets, ordered alloys and semimetals, every crystal of over 24 atoms, and those with Pr, Nd or a noble gas.", "properties": {"work of separation": {"bar": "missed, with an error in a change of 1.18 J/m², against a bar of 0.45 and 1.44 for predicting no change", "least_change_taken_as_resolved": "1.45 J/m²"}, "contact potential": {"bar": "missed, with an error in a change of 0.41 eV, against a bar of 0.30 and 0.82 for predicting no change", "least_change_taken_as_resolved": "0.45 eV"}}}, "warnings": ["Nothing tests how far the two crystals would react in time, or whether this interface could be grown. Other faces, endings or oxygen contents can give very different values."], "caution": "Some of these results are doubtful; see the notes after them.", "substrate": {"formula": "MoN", "space_group": "P6_3mc", "lattice_lengths_A": [5.733, 5.733, 5.637], "face": "(10-10)", "cells_in_the_ending": 1, "outer_planes_before_relaxing": "N₂, Mo₄ at 0.8 Å, N₂ at 1.7 Å, N₂ at 2.5 Å", "on_the_relaxed_bare_face": "each element's outermost atom lies at a depth of 0.0 Å for N and 0.7 Å for Mo", "bare_work_function_eV": 4.41}, "film": {"formula": "TaSb2", "space_group": "C2/m", "lattice_lengths_A": [10.245, 3.672, 8.328], "face": "(001)", "cells_in_the_ending": 1, "outer_planes_before_relaxing": "Ta, Sb at 0.6 Å, Sb at 2.2 Å, Ta at 2.7 Å", "on_the_relaxed_bare_face": "each element's outermost atom lies at a depth of 0.0 Å for Sb and 0.1 Å for Ta", "note": "The lattice lengths are the unstrained crystal's, and the bare levels the strained film's.", "bare_work_function_eV": 3.87}, "fit": "5 cells of TaSb₂(001) on 3 of MoN(10-10), with [110] along [0001], in 97.0 Å² and 204 atoms; the film is strained by +4.6% and −1.5% in the plane and −1.1% along its normal", "values": {"work_of_separation_J_per_m2": 3.2, "shortest_distance_across_A": 2.01, "contact_potential_eV": -0.53}, "standard_errors": {"work_of_separation_J_per_m2": 0.01}, "definitions": {"work_of_separation_J_per_m2": "The energy to part the interface into two relaxed slabs, with the film still strained.", "shortest_distance_across_A": "The shortest distance between an atom of the substrate and one of the film.", "contact_potential_eV": "The film's work function less the substrate's, on the bare faces that join.", "standard_errors": "Rough allowances for tied endings, a field in a slab, charge in r²SCAN's bands or a semimetal's gap on the k-mesh. They aren't statistical, and leave out the method's own error."}, "search": ["the learned potential PET-MAD, with D3's dispersion, relaxed 96 placings of 6 pairs of endings, and has a work of separation of 3.25 J/m² for this one", "MoN ends, before relaxing and in one cell of its face, in N₂, Mo₄ at 0.8 Å, N₂ at 1.7 Å, N₂ at 2.5 Å", "TaSb₂ ends, before relaxing and in one cell of its face, in Ta, Sb at 0.6 Å, Sb at 2.2 Å, Ta at 2.7 Å"], "other_endings": ["in the same DFT with MoN ending in another arrangement of the same planes, which ranks 0.03 J/m² behind: contact potential −0.54 eV and work of separation 3.17 J/m², with a bare work function of 4.42 eV for MoN and Ta–N nearest across (its joined cell's furthest atom, of Sb, moved 0.59 Å)", "in the same DFT with MoN ending in another arrangement of the same planes and TaSb₂ ending in Sb, Ta at 2.0 Å, Sb at 2.5 Å, which ranks 1.55 J/m² behind: contact potential +0.29 eV and work of separation 1.46 J/m², with a bare work function of 4.42 eV for MoN, a bare work function of 4.71 eV for TaSb₂ and Sb–N nearest across (its joined cell's furthest atom, of Sb, moved 1.49 Å; less sure, for a rearranged joined cell and a rearranged bare slab)", "another pair of endings ties with the first, in this ranking or in the potential's alone, so its values could have come first"], "bonding": "shortest distance across 2.01 Å (Ta–N, the film's atom first); contacts within 1.17 times their covalent radii and 0.7 Å of both atoms' shortest: Ta–N 7.2 per nm² at 2.01–2.27 Å, Ta–Mo 7.2 per nm² at 2.64–2.95 Å, Sb–Mo 7.2 per nm² at 2.99–3.28 Å", "structure": {"cell_A": [[5.637, 0.0, 0.0], [0.0, 17.2, 0.0], [0.0, 0.0, 40.96]], "symbols": "N N Mo Mo Mo Mo N N N N Mo Mo Mo Mo N N N N Mo Mo Mo Mo N N N N Mo Mo Mo Mo N N N N Mo Mo Mo Mo N N N N Mo Mo Mo Mo N N N N Mo Mo Mo Mo N N N N Mo Mo Mo Mo N N N N Mo Mo Mo Mo N N N N Mo Mo Mo Mo N N N N Mo Mo Mo Mo N N N N Mo Mo Mo Mo N N N N Mo Mo Mo Mo N N N N Mo Mo Mo Mo N N N N Mo Mo Mo Mo N N N N Mo Mo Mo Mo N N N N Mo Mo Mo Mo N N N N Mo Mo Mo Mo N N Sb Sb Ta Sb Sb Ta Sb Sb Ta Sb Sb Ta Sb Sb Ta Sb Sb Ta Sb Sb Ta Sb Sb Ta Sb Sb Ta Sb Sb Ta Sb Sb Ta Sb Sb Ta Sb Sb Ta Sb Sb Ta Sb Sb Ta Sb Sb Ta Sb Sb Ta Sb Sb Ta Sb Sb Ta Sb Sb Ta", "substrate_atoms": 144, "positions_from_the_learned_potential_A": [[4.26, 2.86, 6.65], [4.22, 17.2, 6.64], [5.54, 4.35, 7.39], [5.55, 1.38, 7.39], [2.9, 1.47, 7.4], [2.9, 4.26, 7.4], [1.39, 2.86, 7.87], [1.44, 17.2, 7.87], [4.24, 4.29, 8.95], [4.24, 1.43, 8.95], [2.78, 2.87, 9.65], [2.8, 17.19, 9.69], [0.05, 0.0, 9.69], [0.02, 2.86, 9.77], [1.44, 4.3, 10.56], [1.45, 1.43, 10.56], [4.29, 5.73, 11.37], [4.11, 2.87, 11.38], [0.01, 1.55, 12.16], [0.01, 4.18, 12.16], [2.83, 4.42, 12.3], [2.83, 1.32, 12.3], [1.28, 5.73, 13.06], [1.46, 2.87, 13.06], [4.27, 1.43, 13.89], [4.27, 4.3, 13.89], [2.83, 0.0, 14.58], [2.79, 2.87, 14.71], [5.61, 2.87, 14.71], [0.01, 0.0, 14.85], [1.47, 1.43, 15.56], [1.46, 4.3, 15.54], [4.27, 2.86, 16.37], [4.08, 17.19, 16.37], [0.0, 4.41, 17.17], [5.63, 1.34, 17.12], [2.83, 1.52, 17.31], [2.82, 4.17, 17.25], [1.28, 2.88, 18.03], [1.45, 0.0, 18.01], [4.24, 4.34, 18.8], [4.33, 1.51, 18.86], [2.8, 2.8, 19.62], [2.79, 0.22, 19.67], [5.61, 17.08, 19.61], [5.61, 3.11, 19.85], [1.71, 4.41, 20.4], [1.13, 1.48, 20.43], [4.26, 8.59, 6.65], [4.22, 5.73, 6.64], [5.54, 10.08, 7.39], [5.55, 7.12, 7.39], [2.9, 7.2, 7.4], [2.9, 9.99, 7.4], [1.39, 8.6, 7.87], [1.44, 5.73, 7.87], [4.24, 10.03, 8.95], [4.24, 7.16, 8.95], [2.78, 8.6, 9.65], [2.8, 5.72, 9.69], [0.05, 5.73, 9.69], [0.02, 8.59, 9.77], [1.44, 10.03, 10.56], [1.45, 7.16, 10.56], [4.29, 11.47, 11.37], [4.11, 8.6, 11.38], [0.01, 7.28, 12.16], [0.01, 9.92, 12.16], [2.83, 10.15, 12.3], [2.83, 7.05, 12.3], [1.28, 11.47, 13.06], [1.46, 8.6, 13.06], [4.27, 7.17, 13.89], [4.27, 10.03, 13.89], [2.83, 5.73, 14.58], [2.79, 8.6, 14.71], [5.61, 8.6, 14.71], [0.01, 5.73, 14.85], [1.45, 7.16, 15.51], [1.43, 10.04, 15.52], [4.3, 8.6, 16.35], [4.11, 5.72, 16.35], [5.63, 10.12, 17.17], [0.02, 7.05, 17.14], [2.84, 7.26, 17.16], [2.82, 9.93, 17.16], [1.31, 8.59, 17.97], [1.49, 5.73, 17.98], [4.22, 10.05, 18.82], [4.34, 7.21, 18.8], [2.9, 8.56, 19.42], [2.87, 5.93, 19.59], [0.07, 5.7, 19.61], [0.1, 8.69, 19.7], [1.54, 10.03, 20.51], [1.53, 7.26, 20.37], [4.26, 14.33, 6.65], [4.22, 11.46, 6.64], [5.54, 15.81, 7.39], [5.55, 12.85, 7.39], [2.9, 12.93, 7.4], [2.9, 15.73, 7.4], [1.39, 14.33, 7.87], [1.44, 11.46, 7.87], [4.24, 15.76, 8.95], [4.24, 12.9, 8.95], [2.78, 14.34, 9.65], [2.8, 11.46, 9.69], [0.05, 11.47, 9.69], [0.02, 14.32, 9.77], [1.44, 15.77, 10.56], [1.45, 12.89, 10.56], [4.29, 17.2, 11.37], [4.11, 14.33, 11.38], [0.01, 13.02, 12.16], [0.01, 15.65, 12.16], [2.83, 15.88, 12.3], [2.83, 12.78, 12.3], [1.28, 17.2, 13.06], [1.46, 14.33, 13.06], [4.27, 12.9, 13.89], [4.27, 15.77, 13.89], [2.83, 11.47, 14.58], [2.79, 14.33, 14.71], [5.61, 14.33, 14.71], [0.01, 11.47, 14.85], [1.46, 12.89, 15.55], [1.42, 15.77, 15.55], [4.26, 14.32, 16.38], [4.1, 11.47, 16.36], [5.58, 15.86, 17.18], [5.63, 12.77, 17.13], [2.82, 13.0, 17.27], [2.78, 15.64, 17.25], [1.26, 14.31, 18.0], [1.46, 11.44, 17.99], [4.09, 15.81, 18.91], [4.29, 12.9, 18.9], [2.7, 14.23, 19.58], [2.82, 11.56, 19.58], [0.03, 11.32, 19.62], [5.55, 14.46, 19.65], [1.48, 15.81, 20.32], [1.23, 12.87, 20.37], [2.13, 13.87, 34.32], [3.7, 16.3, 33.74], [3.33, 14.27, 31.71], [0.59, 15.26, 31.21], [3.46, 16.21, 29.59], [1.84, 13.78, 29.04], [0.36, 15.21, 27.05], [3.33, 14.25, 26.59], [1.96, 15.67, 24.63], [4.82, 16.72, 24.2], [3.36, 14.25, 22.45], [0.54, 15.45, 22.06], [1.0, 0.11, 34.32], [2.58, 2.54, 33.74], [2.21, 0.51, 31.71], [5.1, 1.5, 31.21], [2.33, 2.45, 29.59], [0.71, 0.02, 29.04], [4.87, 1.45, 27.05], [2.21, 0.49, 26.59], [0.75, 1.89, 24.65], [3.66, 2.9, 24.16], [2.29, 0.49, 22.67], [5.12, 1.38, 21.92], [5.51, 3.55, 34.32], [1.45, 5.98, 33.74], [1.08, 3.95, 31.71], [3.97, 4.94, 31.21], [1.2, 5.89, 29.59], [5.22, 3.46, 29.04], [3.74, 4.89, 27.05], [1.08, 3.93, 26.59], [5.1, 5.41, 24.57], [2.34, 6.34, 23.97], [0.81, 3.89, 22.66], [3.58, 4.49, 21.79], [4.38, 6.99, 34.32], [0.32, 9.42, 33.74], [5.59, 7.39, 31.71], [2.84, 8.38, 31.21], [0.07, 9.33, 29.59], [4.09, 6.9, 29.04], [2.62, 8.33, 27.05], [5.59, 7.37, 26.59], [4.05, 8.79, 24.55], [1.33, 9.83, 24.26], [4.77, 7.25, 22.1], [2.13, 8.49, 21.96], [3.25, 10.43, 34.32], [4.83, 12.86, 33.74], [4.46, 10.83, 31.71], [1.71, 11.82, 31.21], [4.58, 12.77, 29.59], [2.96, 10.34, 29.04], [1.49, 11.77, 27.05], [4.46, 10.81, 26.59], [3.06, 12.26, 24.56], [0.35, 13.27, 24.05], [4.27, 10.74, 22.31], [1.6, 11.66, 21.99]], "relaxed_positions_A": [[4.26, 2.86, 6.65], [4.22, 17.2, 6.64], [5.54, 4.35, 7.39], [5.55, 1.38, 7.39], [2.9, 1.47, 7.4], [2.9, 4.26, 7.4], [1.39, 2.86, 7.87], [1.44, 17.2, 7.87], [4.24, 4.29, 8.95], [4.24, 1.43, 8.95], [2.78, 2.87, 9.65], [2.8, 17.19, 9.69], [0.05, 0.0, 9.69], [0.02, 2.86, 9.77], [1.44, 4.3, 10.56], [1.45, 1.43, 10.56], [4.29, 5.73, 11.37], [4.11, 2.87, 11.38], [0.01, 1.55, 12.16], [0.01, 4.18, 12.16], [2.83, 4.42, 12.3], [2.83, 1.32, 12.3], [1.28, 5.73, 13.06], [1.46, 2.87, 13.06], [4.27, 1.43, 13.89], [4.27, 4.3, 13.89], [2.83, 0.0, 14.58], [2.79, 2.87, 14.71], [5.61, 2.87, 14.71], [0.01, 0.0, 14.85], [1.47, 1.44, 15.56], [1.46, 4.29, 15.54], [4.26, 2.86, 16.37], [4.1, 17.19, 16.38], [0.02, 4.4, 17.16], [5.63, 1.34, 17.12], [2.82, 1.51, 17.31], [2.84, 4.18, 17.26], [1.29, 2.87, 18.06], [1.42, 0.01, 18.02], [4.26, 4.32, 18.83], [4.33, 1.48, 18.86], [2.85, 2.81, 19.6], [2.78, 0.19, 19.61], [5.61, 17.02, 19.63], [5.67, 3.12, 19.89], [1.75, 4.39, 20.47], [1.16, 1.42, 20.46], [4.26, 8.59, 6.65], [4.22, 5.73, 6.64], [5.54, 10.08, 7.39], [5.55, 7.12, 7.39], [2.9, 7.2, 7.4], [2.9, 9.99, 7.4], [1.39, 8.6, 7.87], [1.44, 5.73, 7.87], [4.24, 10.03, 8.95], [4.24, 7.16, 8.95], [2.78, 8.6, 9.65], [2.8, 5.72, 9.69], [0.05, 5.73, 9.69], [0.02, 8.59, 9.77], [1.44, 10.03, 10.56], [1.45, 7.16, 10.56], [4.29, 11.47, 11.37], [4.11, 8.6, 11.38], [0.01, 7.28, 12.16], [0.01, 9.92, 12.16], [2.83, 10.15, 12.3], [2.83, 7.05, 12.3], [1.28, 11.47, 13.06], [1.46, 8.6, 13.06], [4.27, 7.17, 13.89], [4.27, 10.03, 13.89], [2.83, 5.73, 14.58], [2.79, 8.6, 14.71], [5.61, 8.6, 14.71], [0.01, 5.73, 14.85], [1.45, 7.17, 15.54], [1.45, 10.03, 15.52], [4.28, 8.58, 16.35], [4.11, 5.71, 16.36], [5.64, 10.11, 17.12], [0.01, 7.05, 17.15], [2.84, 7.22, 17.19], [2.83, 9.94, 17.21], [1.29, 8.59, 17.98], [1.46, 5.71, 17.99], [4.24, 10.03, 18.83], [4.37, 7.22, 18.86], [2.89, 8.56, 19.42], [2.84, 5.93, 19.55], [0.05, 5.68, 19.61], [0.09, 8.71, 19.75], [1.59, 10.01, 20.59], [1.51, 7.25, 20.37], [4.26, 14.33, 6.65], [4.22, 11.46, 6.64], [5.54, 15.81, 7.39], [5.55, 12.85, 7.39], [2.9, 12.93, 7.4], [2.9, 15.73, 7.4], [1.39, 14.33, 7.87], [1.44, 11.46, 7.87], [4.24, 15.76, 8.95], [4.24, 12.9, 8.95], [2.78, 14.34, 9.65], [2.8, 11.46, 9.69], [0.05, 11.47, 9.69], [0.02, 14.32, 9.77], [1.44, 15.77, 10.56], [1.45, 12.89, 10.56], [4.29, 17.2, 11.37], [4.11, 14.33, 11.38], [0.01, 13.02, 12.16], [0.01, 15.65, 12.16], [2.83, 15.88, 12.3], [2.83, 12.78, 12.3], [1.28, 17.2, 13.06], [1.46, 14.33, 13.06], [4.27, 12.9, 13.89], [4.27, 15.77, 13.89], [2.83, 11.47, 14.58], [2.79, 14.33, 14.71], [5.61, 14.33, 14.71], [0.01, 11.47, 14.85], [1.46, 12.9, 15.55], [1.44, 15.76, 15.55], [4.23, 14.32, 16.38], [4.11, 11.47, 16.36], [5.63, 15.84, 17.13], [5.63, 12.79, 17.12], [2.82, 12.97, 17.29], [2.8, 15.66, 17.29], [1.28, 14.31, 18.02], [1.42, 11.43, 18.0], [4.1, 15.77, 18.92], [4.3, 12.87, 18.9], [2.7, 14.2, 19.58], [2.82, 11.53, 19.53], [0.03, 11.27, 19.67], [5.57, 14.46, 19.64], [1.5, 15.76, 20.36], [1.24, 12.83, 20.39], [2.13, 13.82, 34.39], [3.71, 16.25, 33.81], [3.34, 14.22, 31.78], [0.59, 15.22, 31.27], [3.46, 16.16, 29.65], [1.84, 13.74, 29.1], [0.37, 15.16, 27.12], [3.34, 14.2, 26.66], [2.0, 15.63, 24.69], [4.88, 16.67, 24.24], [3.4, 14.21, 22.49], [0.58, 15.37, 22.1], [1.01, 0.06, 34.39], [2.58, 2.49, 33.81], [2.21, 0.46, 31.78], [5.1, 1.46, 31.27], [2.34, 2.4, 29.65], [0.72, -0.02, 29.1], [4.88, 1.4, 27.12], [2.21, 0.44, 26.66], [0.78, 1.85, 24.69], [3.68, 2.88, 24.13], [2.26, 0.43, 22.67], [5.2, 1.3, 21.92], [5.52, 3.5, 34.39], [1.46, 5.93, 33.81], [1.09, 3.9, 31.78], [3.98, 4.9, 31.27], [1.21, 5.84, 29.65], [5.23, 3.42, 29.1], [3.75, 4.84, 27.12], [1.09, 3.88, 26.66], [5.12, 5.36, 24.66], [2.36, 6.29, 24.01], [0.79, 3.86, 22.69], [3.55, 4.59, 21.84], [4.39, 6.94, 34.39], [0.33, 9.37, 33.81], [5.6, 7.34, 31.78], [2.85, 8.34, 31.27], [0.08, 9.28, 29.65], [4.1, 6.86, 29.1], [2.62, 8.28, 27.12], [5.6, 7.32, 26.66], [4.08, 8.75, 24.63], [1.37, 9.79, 24.26], [4.87, 7.21, 22.29], [2.21, 8.4, 21.97], [3.26, 10.38, 34.39], [4.84, 12.81, 33.81], [4.47, 10.78, 31.78], [1.72, 11.78, 31.27], [4.59, 12.72, 29.65], [2.97, 10.3, 29.1], [1.5, 11.72, 27.12], [4.47, 10.76, 26.66], [3.1, 12.2, 24.62], [0.41, 13.23, 24.11], [4.3, 10.7, 22.34], [1.67, 11.66, 22.02]], "largest_force_eV_per_A": 0.077}, "notes_on_the_results": {"warnings": ["TaSb₂ has few states at its Fermi level, which its faces, strain or doping can therefore move, and it's calculated without spin–orbit coupling."]}, "run_times": ["structure search with the learned potential PET-MAD and D3 (204 atoms): 771 s on 16 vCPUs (AMD EPYC).", "r²SCAN+rVV10 relaxation of a slab in our DFT code, 8 runs (60 to 204 atoms): 89 to 3,735 s each on 16 vCPUs (Intel Xeon).", "r²SCAN+rVV10 single point of a slab in our DFT code, 3 runs (204 atoms): 255 to 518 s each on 60 vCPUs (AMD EPYC, Intel Xeon).", "r²SCAN+rVV10 single point of a slab in our DFT code, 4 runs (60 to 144 atoms): 48 to 306 s each on 16 vCPUs (Intel Xeon)."]}